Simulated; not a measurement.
{"formula": "Fe5GaAl2", "space_group": "I4/mmm", "property": "optical response and colour of a metal", "method": {"name": "r²SCAN", "program": "dft", "known_error": "In our tests on 21 metals, its reflectance near 633 nm missed the measured one by 4 percentage points in the median, but by 19 to 28 in copper, TiN and AuAl₂, and in an earlier test by 38 in VN."}, "notes": ["The spectrum is that of independent particles, without local fields or spin–orbit coupling. The free electrons' damping isn't calculated, but taken as 0.1 eV. The transitions between bands are smeared by 0.1 eV, and their lifetimes, which would smooth peaks and dips, are left out.", "A reflectance is a flat surface's at normal incidence, and the colour is that of its mirror reflection in daylight. They and ε are means over polarisations. The film is free-standing and has that mean ε, and the sunlight is AM1.5G. The sphere is far smaller than the wavelength, and a value for a range is a mean over photon energy.", "These are the figures of the magnetic order that is given, and can change much with that order. The plasma energy and colour can be far off if the moments are false.", "The lowest plasmon is taken as the first energy at which ε₁ rises through zero with an ε₂ under 2, or under 5 if that zero is sharp. The strongest peak of energy loss can lie far higher. Over 8 eV ε₁ often grazes zero, so the plasmon can be many eV wide, and another zero could have counted. Its energy hasn't been tested against measurement.", "The remaining notes are on the crystal's structure and ground state.", "r²SCAN puts the magnetic metals Cr, Fe and Co too low in energy beside many of their compounds, so one that has been made can seem unstable, most of all where that element is among its competing phases.", "r²SCAN can give a metal moments that are too large, or that the real one lacks, and can choose the wrong order."], "structure": {"cell": {"a": 6.108, "c": 5.379}, "sites": [["Fe", "2a", 0, 0, 0], ["Fe", "8f", 0.25, 0.25, 0.25], ["Ga", "2b", 0, 0, 0.5], ["Al", "4c", 0, 0.5, 0]], "relaxed_in": "r²SCAN", "starting_structure": "a calculated one from the Alexandria database"}, "values": {"unscreened_plasma_energy_of_free_electrons_eV": 4.86, "least_unscreened_plasma_energy_over_polarisations_eV": 4.69, "polarisation_of_plasmon_and_onset": "none, as they are those of the mean ε", "lowest_plasmon_eV": 18.33, "interband_onset_eV": null, "reflectance_percent": {"450 nm": 48, "550 nm": 51, "633 nm": 51, "650 nm": 53}, "permittivity_at_633_nm": {"ε1": -1.6, "ε2": 15}, "interband_ε2": {"0.5 eV": 86, "0.75 eV": 41, "1 eV": 25, "1.25 eV": 18, "1.5 eV": 16, "2 eV": 15, "3 eV": 11, "5 eV": 7.4}, "plasmonic_quality_−ε1/ε2_at_633_nm": 0.11, "colour_CIELAB": {"L*": 76, "a*": -1, "b*": 3, "C*": 3}, "sunlight_absorbed_by_an_opaque_piece_percent": 40, "daylight_through_a_10_nm_film_percent": 28, "width_of_hyperbolic_range_eV": 0.0, "absorption_of_a_small_sphere_in_water_um2_per_um3": {"400 to 700 nm": 19, "700 to 1350 nm": 6.7}, "mean_interband_ε2_from_800_to_2500_nm": 32}, "ground_state": {"method": "r²SCAN", "program": "dft", "energy_above_hull_meV_per_atom": 92, "magnetic_order": "ferromagnetic"}, "notes_on_the_results": {"notes": ["The free electrons' plasma energy is 4.86 eV (4.9 across c and 4.7 along c). The mean ε₁ first rises through zero at 2.11 eV, but with an ε₂ of 16 that is too damped to count as a plasmon. The lowest zero that is sharp, or has little loss, is the plasmon at 18.33 eV.", "Up to 8 eV, the mean ε₂ of the transitions between bands has a local peak of 8.9 at 6.0 eV. It is already over 1 at 0.3 eV, the lowest energy that is looked at, so no onset is given. A clear window, in which it stays under 1 just above the plasmon, is looked for only where the plasmon lies under 5 eV.", "The absorption of a small sphere of it in water has no strong, clear peak between 0.5 and 5 eV, but rises to 52 μm² per μm³ by 5 eV. The sphere's plasmon needs ε₁ near −3.5 and a small ε₂.", "From 6.68 eV to 7.78 eV, ε₁ is negative for one polarisation and positive for another, and that is the widest of several such stretches. But to count as hyperbolic it has to be larger in size than ε₂ in both, and no such range is 0.05 eV wide. Within that stretch it comes nearest at 7.56 eV, where ε is −2.2 + 6.8i across c and 0.84 + 6.9i along c."]}, "run_times": {"this_property": ["r²SCAN single point with independent-particle optics (8 atoms, 864 k-points, 58 empty bands, spin-polarised): 14 min on 4 vCPUs (AMD EPYC)."]}}